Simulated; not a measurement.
{"kind": "a ferroelectric domain wall's energy and its barrier to moving", "material": "ZnO", "phase": "wurtzite (P6₃mc), whose non-polar parent has flat hexagonal layers. That phase is assumed, and needn't be the stable one, nor switch in practice", "condition": "a bulk crystal strained across its polar axis, by −1% in both directions, with c relaxed, as in a film", "wall": "180° wall on (11-20), the armchair inversion boundary", "method": "Plane-wave PAW DFT at 0 K, with no applied field and no zero-point energy, in our DFT code, whose builds are named with the runs below. The main method is r²SCAN+rVV10, on whose forces the structures were relaxed. The periodic cell has 60 sites and two walls, and is 24 Å long. Its first two vectors are the single domain's, and its third was free, under that domain's own stress, so that the energies are enthalpies. The two domains were joined at a plane and relaxed, from 3 starts. The learned potential PET-MAD then relaxed 15 shaken or shifted copies of one wall, and found no other low form that passed our tests. The step is a climbing elastic band of 7 images, on which one wall moves by 1.60 Å to its next like place, everywhere at once. PET-MAD relaxed 4 starting paths, and DFT 2 of them, with steps that the potential proposed. All that was done again in r²SCAN and PBEsol, each from its own relaxed crystal. The values in LDA and HSE06 are single points on the main method's structures, stretched to each one's own lattice, which tend to agree better than separate relaxations would. Our DFT code's energies are on a 4×4×1 k-mesh through Γ, where the relaxations had it shifted, at a cutoff of 540 eV (510 in HSE06). Its search for lower electronic states was on for each of those points, which were closed shells, without spin. A real wall moves far more easily, by small nuclei and with the help of heat.", "numerical_checks": "In a few early wurtzites and PbTiO₃, VASP's wall energies and barriers on the same structures lay within 3% of these. In 19 walls a search three times as wide changed no energy by over 0.1%, and lowered no barrier by over 3.4 mJ/m² (7%). In short cells of 17 wurtzites and PbTiO₃ the RPA's wall energies lay 3 to 14% over r²SCAN's, and its barriers within 9%. In AgI, CuI and CuBr its energies were 25 to 290% higher, and its barriers up to 41%. In nine fluorites its energies lay within 3%, but for the Pbca wall's, which were about 10 mJ/m² (35 to 71%) lower, and its barriers were up to 54% higher. In longer cells GaN's values moved by under 1%, and the energy and barrier of PbTiO₃'s 90° wall by 1.5 and 11%.", "series": ["The 180° wall on (11-20), the armchair inversion boundary, in bulk ZnO that is strained across its polar axis, changing the biaxial strain"], "lab_check": "No measured barrier or binding energy was found, nor any directly measured wall energy, so those are unchecked. The main method met five of six marks on walls' structure and gap, which were set beforehand. At GaN's (10-10) wall one domain's Ga layers lie 7.5 pm along c from the other's N layers, against a measured 8 ± 1 (7% less), and the wall expands by 4.7 pm, against 0 ± 4, which is the miss (1.7% of the planes' spacing; Labat et al., doi:10.1021/acsnano.5b03857). That plane is lower than (11-20), as is seen. The gap there is unchanged within 0.4%, where luminescence suggests a fall of 0.55% (arXiv:1607.04036). That met its mark only barely, so small changes of a gap shouldn't be trusted. In GaN with 31% Sc, the steps between facing columns are 2% larger for the metals, and 15% smaller for N, than those imaged in a film that its authors modelled at that share (arXiv:2312.08645).", "wall_energy_mJ_per_m2": {"r²SCAN+rVV10": 228.4, "r²SCAN": 205.9, "PBEsol": 198.6, "LDA": 230.7, "HSE06": 178.8}, "barrier_to_one_step_mJ_per_m2": {"r²SCAN+rVV10": 154.3, "r²SCAN": 151.2, "PBEsol": 150.1, "LDA": 167.1, "HSE06": 149.5}, "agreement": "The methods agree on the sign of the wall's energy, and span 22% of the largest value. The methods agree on the sign of the barrier, and span 11% of the largest value.", "frame": "The wall lies in the xy plane, with the domain A above it and B below, and a step moves it upwards, so that B grows. From the non-polar parent, A's cations are shifted against its anions towards +x, and B's towards −x, and at a 90° wall both towards +z as well. A row is a line of atoms along x.", "in_r²SCAN+rVV10": {"single_domain": {"lattice_Å": {"a": 3.194, "c": 5.25}, "tensile_stress_GPa": {"a": -2.2, "c": 0.0}, "change_of_polarisation_as_the_wall_passes_by_Berry_phases_µC_per_cm2": 179.4}, "expansion_across_the_wall_pm": 9, "offset_of_A's_cation_lattice_from_B's_along_x_and_y_pm": [72, 0], "rows_across_the_wall": {"columns": "element, height above the wall (Å), shift along x (Å) from the middle of its three anions in the basal plane and the two along c", "rows": ["Zn -5.6 -0.660", "Zn -5.6 -0.660", "Zn -4.0 -0.662", "Zn -4.0 -0.662", "Zn -2.4 -0.658", "Zn -2.4 -0.658", "Zn -0.8 -0.493", "Zn -0.8 -0.493", "Zn 0.8 0.493", "Zn 0.8 0.493", "Zn 2.4 0.658", "Zn 2.4 0.658", "Zn 4.0 0.662", "Zn 4.0 0.662", "Zn 5.6 0.660", "Zn 5.6 0.660"]}, "bonds_and_charges": {"about": "An ion's neighbours are the counter-ions within 1.27 times the mean of its three shortest bonds.", "in_a_domain": {"Zn": {"ions_by_number_of_neighbours": {"4": 2}, "shortest_mean_longest_bond_Å": [1.959, 1.96, 1.965], "least_and_most_Bader_charge": [1.29, 1.29]}, "O": {"least_and_most_Bader_charge": [-1.29, -1.29]}}, "within_2.9_Å_of_the_wall": {"Zn": {"ions_by_number_of_neighbours": {"4": 8}, "shortest_mean_longest_bond_Å": [1.923, 1.958, 2.021], "least_and_most_Bader_charge": [1.29, 1.29]}, "O": {"least_and_most_Bader_charge": [-1.3, -1.29]}}, "the_same_at_the_top_of_the_step": {"Zn": {"ions_by_number_of_neighbours": {"3": 1, "4": 5}, "shortest_mean_longest_bond_Å": [1.908, 1.953, 2.111], "least_and_most_Bader_charge": [1.28, 1.3]}, "O": {"least_and_most_Bader_charge": [-1.3, -1.29]}}}, "step": {"wall's_area_in_the_cell_Å2": 29.0, "images'_energies_meV": [0, 67, 209, 280, 253, 280, 200, 57, 0], "share_of_the_step's_dipole_by_formal_charges": [0.0, 0.1, 0.22, 0.35, 0.5, 0.65, 0.79, 0.91, 1.0], "furthest_move": "Zn, by 0.64 Å", "order": "The cell's 2 moving rows go one after another.", "field_that_would_tilt_every_image_below_the_start_to_first_order_MV_per_cm": 19.0}}, "in_r²SCAN": {"lattice_Å": {"a": 3.203, "c": 5.265}, "tensile_stress_GPa": {"a": -2.2, "c": 0.0}, "change_of_polarisation_as_the_wall_passes_by_Berry_phases_µC_per_cm2": 178.0}, "in_PBEsol": {"lattice_Å": {"a": 3.197, "c": 5.265}, "tensile_stress_GPa": {"a": -2.2, "c": 0.0}, "change_of_polarisation_as_the_wall_passes_by_Berry_phases_µC_per_cm2": 179.2}, "band_edges": {"about": "On the k-mesh, with the potentials lined up in the middles of the domains.", "r²SCAN+rVV10": {"gap_of_a_single_domain_eV": 1.201, "gap_of_the_cell_with_walls_eV": 1.199, "shifts_of_its_valence_and_conduction_edges_eV": [0.04, 0.04]}, "HSE06": {"gap_of_a_single_domain_eV": 2.52, "gap_of_the_cell_with_walls_eV": 2.53, "shifts_of_its_valence_and_conduction_edges_eV": [0.03, 0.04]}}, "structure_in_r²SCAN+rVV10": {"about": "The atoms within 5.5 Å of the plane where the domains were joined, in Å.", "cell": [[5.25, 0.0, 0.0], [0.0, 5.532, 0.0], [-0.003, 2.766, 24.127]], "atoms": ["Zn -0.446 1.755 -4.033", "Zn 2.179 3.594 -4.033", "O 0.216 3.598 -4.031", "O 2.841 1.751 -4.031", "Zn -0.442 4.521 -2.430", "Zn 2.183 0.828 -2.430", "O 0.220 0.829 -2.437", "O 2.845 4.520 -2.437", "Zn -0.402 1.770 -0.857", "Zn 2.224 3.579 -0.857", "O 0.203 3.596 -0.848", "O 2.828 1.753 -0.848", "Zn 0.235 4.536 0.867", "Zn 2.860 0.813 0.867", "O -0.369 0.830 0.858", "O 2.256 4.519 0.858", "Zn 0.276 1.755 2.439", "Zn 2.901 3.593 2.439", "O -0.386 3.595 2.446", "O 2.239 1.754 2.446", "Zn 0.279 4.521 4.042", "Zn 2.904 0.828 4.043", "O -0.383 0.832 4.040", "O 2.242 4.517 4.040"]}, "run_times": ["r²SCAN+rVV10 relaxation of the unit cell in our DFT code, with starts or steps proposed by the learned potential PET-MAD, and its Berry phases, 2 runs (4 atoms): 22 to 30 s each on 8 vCPUs (AMD EPYC).", "r²SCAN+rVV10 relaxations and elastic bands of a clean wall in our DFT code, with starts or steps proposed by the learned potential PET-MAD (60 atoms): 829 s on 8 vCPUs (AMD EPYC).", "r²SCAN+rVV10 single points in our DFT code, with a search for lower electronic states (60 atoms): 77 s on 8 vCPUs (AMD EPYC).", "LDA relaxation of the unit cell in our DFT code, with starts or steps proposed by the learned potential PET-MAD, and its Berry phases, 2 runs (4 atoms): 22 to 34 s each on 8 vCPUs (AMD EPYC).", "LDA single points in our DFT code, with a search for lower electronic states (60 atoms): 40 s on 8 vCPUs (AMD EPYC).", "HSE06 relaxation of the unit cell in our DFT code, with starts or steps proposed by the learned potential PET-MAD, 2 runs (4 atoms): 25 to 38 s each on 8 vCPUs (AMD EPYC).", "HSE06 single points in our DFT code, with a search for lower electronic states (60 atoms): 33 s on one H200.", "r²SCAN relaxation of the unit cell in our DFT code, with starts or steps proposed by the learned potential PET-MAD, and its Berry phases, 2 runs (4 atoms): 21 to 23 s each on 8 vCPUs (AMD EPYC).", "r²SCAN relaxations and elastic bands of a clean wall in our DFT code, with starts or steps proposed by the learned potential PET-MAD (60 atoms): 789 s on 8 vCPUs (AMD EPYC).", "r²SCAN single points in our DFT code, with a search for lower electronic states (60 atoms): 58 s on 8 vCPUs (AMD EPYC).", "PBEsol relaxation of the unit cell in our DFT code, with starts or steps proposed by the learned potential PET-MAD, and its Berry phases, 2 runs (4 atoms): 19 to 25 s each on 8 vCPUs (AMD EPYC).", "PBEsol relaxations and elastic bands of a clean wall in our DFT code, with starts or steps proposed by the learned potential PET-MAD (60 atoms): 591 s on 8 vCPUs (AMD EPYC).", "PBEsol single points in our DFT code, with a search for lower electronic states (60 atoms): 58 s on 8 vCPUs (AMD EPYC)."]}